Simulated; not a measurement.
{"formula": "Ag3CuCl8", "space_group": "C2/m", "property": "magnetic ground state among collinear orders", "method": {"name": "r²SCAN+U+rVV10 (U = 3 eV on Cu)", "program": "dft", "known_error": "It can choose the wrong order, or give one to a crystal that really has none, and on three antiferromagnets of divalent Cu in our tests, r²SCAN with a U made the strongest coupling 1.3 to 1.9 times the measured one. Its competing phases and elements may have used any of our builds. Put on one zero, their energies agreed within 0.13 meV per atom in nine of ten, but about one magnetic run in fifty ended in another state."}, "notes": ["The moments are spins alone, and a site's is that within a sphere whose radius is about 0.4 of its atom's shortest bond.", "A label such as Ag1 counts that element's sites, in the structure's order.", "Where Cu is beyond divalent, the gap and the moments can be false: r²SCAN with a U gave both to LaCuO₃, whose films are paramagnetic metals (Wang et al., arXiv:2504.07369, 2025)."], "caution": "Some of these results are doubtful; see the notes after them.", "structure": {"cell": {"a": 13.224, "b": 6.984, "c": 6.759, "beta": 116.28}, "sites": [["Ag", "2a", 0, 0, 0], ["Ag", "4f", 0.25, 0.25, 0.5], ["Cu", "2b", 0, 0.5, 0], ["Cl", "4i", 0.2521, 0, 0.2478], ["Cl", "4i", 0.2491, 0, 0.7543], ["Cl", "8j", -0.0053, 0.2676, 0.2337]], "relaxed_in": "r²SCAN+U+rVV10 (U = 3 eV on Cu)", "starting_structure": "a calculated one from the Alexandria database"}, "values": {"magnetic_order": "antiferromagnetic", "kind_of_order_is_decided_in_this_method": true, "net_moment_μB_per_formula_unit": 0.0, "site_moments_μB": {"Ag1": [0.32, -0.32], "Ag2": [0.34, -0.34], "Cu": [0.59, -0.59], "Cl1": [0.21, -0.21, 0.0], "Cl2": [0.22, -0.22, 0.0], "Cl3": [0.18, -0.18, 0.02, -0.02]}, "list_of_orders": [{"order": "the ground state's order (spins opposed in half of the Ag1–Cu pairs at 3.52 Å, 3/4 of the Ag1–Ag2 pairs at 3.92 Å and 1/4 at 6.01 Å)", "energy_meV_per_magnetic_atom": -21}, {"order": "spins opposed in none of the Ag1–Cu pairs at 3.52 Å, all of the Ag1–Ag2 pairs at 3.92 Å and none at 6.01 Å", "energy_meV_per_magnetic_atom": -8.5}, {"order": "spins opposed in none of the Ag1–Cu pairs at 3.52 Å, half of the Ag1–Ag2 pairs at 3.92 Å and half at 6.01 Å", "energy_meV_per_magnetic_atom": -8.2}, {"order": "spins opposed in all of the Ag1–Cu pairs at 3.52 Å, all of the Ag1–Ag2 pairs at 3.92 Å and none at 6.01 Å", "energy_meV_per_magnetic_atom": -2.6}, {"order": "parallel spins", "energy_meV_per_magnetic_atom": 0}]}, "ground_state": {"method": "r²SCAN+U+rVV10", "program": "dft", "energy_above_hull_meV_per_atom": 3}, "notes_on_the_results": {"notes": ["By their coarse meshes of k-points, the list's energies can be several meV off.", "Spins are opposed in half of the Ag1–Cu pairs at 3.49 Å and in half of the Ag2–Ag2 pairs at 3.49 Å. The spins form (111) layers 1.9 Å apart, two up and two down.", "This is the lowest state found from 25 collinear starts. The list's distances and energies, per Ag or Cu atom, are from rougher runs with fewer k-points, on the structure relaxed from parallel spins. With the two compared states relaxed and with the full k-points, this state lies 28 meV per Ag or Cu atom below parallel spins. The list leaves out further states, from −7.5 up. In the list, the states at −8.5, −8.2, −2.6 and 0 are metals.", "In its magnetic order, a distortion shifts atoms by up to 0.01 Å, which is averaged out in the structure that is given. Before that averaging, Cu has 6 Cl (4 at 2.28 to 2.29 and 2 at 2.96 to 3.00 Å).", "The electrons with a U may settle in several states, and this is the lowest that a search found in this cell.", "The crystal has moments on Ag, which has no U, and in our tests on such compounds the gap in r²SCAN+U+rVV10 was typically a third of HSE06's."]}}